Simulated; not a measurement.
{"formula": "La3UO6Cl3", "space_group": "P6_3/m", "property": "lattice thermal conductivity", "of": {"temperature_K": 300}, "method": {"name": "the phonons' Boltzmann equation with three-phonon, four-phonon and isotope scattering, and wave-like tunnelling between branches, on forces from r²SCAN", "program": "The DFT code, phono3py 4.13 and FourPhonon 1.3, with our own scripts for the force constants", "known_error": "In our test of r²SCAN near 300 K on 44 crystals that are bonded in three dimensions, it lay typically 13% above single crystals' measured values and 50% above polycrystals', and one in ten was off by a factor of 2."}, "notes": ["The crystal is taken as perfectly ordered, and any mixing of its elements on one kind of site, as in a solid solution, would usually lower the conductivity, and greatly if their masses differ widely.", "The conductivity is a mean over directions, for the perfect lattice as it is at 0 K, whether or not that survives to this temperature.", "The force constants were fitted to the forces in 54 randomly displaced supercells, with Born charges found by perturbation theory with r²SCAN.", "The strongest bonds set the cubic forces' share, which says little of a loosely held atom.", "The carriers' medians are weighted by the heat that each mode carries, and that of the free path needn't be the product of the other two. These medians follow whichever modes still carry the heat, so more scattering can raise them.", "The carriers' speed along a direction is only its part that way, and the figures that name no direction are of the mean.", "Branches are counted from the lowest at each wavevector.", "The phonons' mesh has 225 wavevectors, and a listed mode's share of the heat is that of all its equivalent wavevectors together. The modes nearest Γ also stand for the longer waves that the mesh misses, so their shares, and those of the lowest frequencies, depend on the mesh.", "Tunnelling between branches is in the conductivity, and is left out of the shares of the heat and of the medians.", "Wavevectors q are in the reciprocal axes of the conventional cell.", "The vibrations are calculated without spin–orbit coupling, which can shift them with such heavy atoms.", "The remaining notes are on the crystal's structure and ground state.", "Where empty 5f levels set the gap, that in r²SCAN can be far narrower than a hybrid functional's, and we haven't tested it against measurement.", "With spin–orbit coupling a gap in r²SCAN is usually too narrow, so it needn't be nearer the real one than the gap without."], "values": {"conductivity_W_per_m_K": 1.6, "conductivity_by_axis_W_per_m_K": {"a": 1.1, "b": 1.1, "c": 2.8}, "isotopically_pure_conductivity_W_per_m_K": 1.7, "conductivity_in_100_nm_grains_W_per_m_K": 1.4, "conductivity_by_axis_within_one_100_nm_grain_W_per_m_K": {"a": 0.89, "b": 0.89, "c": 2.3}, "frequency_below_which_heat_is_carried_in_100_nm_grains_cm-1": {"50%": 61, "90%": 401}, "percent_of_heat_by_the_lowest_three_branches_in_100_nm_grains": 51, "lattice_thermal_diffusivity_mm2_per_s": 0.79, "isochoric_heat_capacity_MJ_per_m3_K": 2.08, "heat_carriers": {"median_free_path_nm": 15, "median_speed_km_per_s": 2.2, "median_lifetime_ps": 6.4, "percent_of_heat_capacity_that_carries_half_the_heat": 0.67}, "heat_carriers_along_the_best_direction": {"median_speed_km_per_s": 1.8, "median_lifetime_ps": 4.8, "percent_of_heat_capacity_that_carries_half_the_heat": 0.91}, "heat_carriers_along_the_worst_direction": {"median_speed_km_per_s": 1.5, "median_lifetime_ps": 7.6, "percent_of_heat_capacity_that_carries_half_the_heat": 0.25}, "frequency_below_which_heat_is_carried_cm-1": {"50%": 45, "90%": 374}, "percent_of_heat_by_frequency_cm-1": {"0 to 50": 56, "50 to 100": 16, "100 to 150": 7, "150 to 200": 3, "200 to 250": 4, "250 to 300": 1, "300 to 350": 2, "350 to 400": 3, "400 to 450": 3, "over 450": 5}, "percent_of_heat_by_branch": {"1": 17, "2": 23, "3": 20, "4": 1, "5": 6, "6": 2, "7 to 78": 31}, "modes_that_carry_the_most_heat": [{"branch": 3, "at": "q = (0, 0, 1/9)", "equivalent_wavevectors": 2, "frequency_cm-1": 35, "speed_km_per_s": 5.2, "lifetime_ps": 26, "percent_of_heat": 7.2}, {"branch": 3, "at": "q = (1/5, 0, 1/9)", "equivalent_wavevectors": 12, "frequency_cm-1": 46, "speed_km_per_s": 4.0, "lifetime_ps": 6.5, "percent_of_heat": 6.1}, {"branch": 2, "at": "q = (1/5, 0, 1/9)", "equivalent_wavevectors": 12, "frequency_cm-1": 30, "speed_km_per_s": 2.7, "lifetime_ps": 14, "percent_of_heat": 5.7}, {"branch": 2, "at": "q = (1/5, 0, 0)", "equivalent_wavevectors": 6, "frequency_cm-1": 20, "speed_km_per_s": 2.4, "lifetime_ps": 27, "percent_of_heat": 5.4}, {"branch": 3, "at": "q = (1/5, 0, 0)", "equivalent_wavevectors": 6, "frequency_cm-1": 35, "speed_km_per_s": 3.9, "lifetime_ps": 8.0, "percent_of_heat": 4.5}, {"branch": 1, "at": "q = (1/5, 0, 0)", "equivalent_wavevectors": 6, "frequency_cm-1": 18, "speed_km_per_s": 2.2, "lifetime_ps": 25, "percent_of_heat": 4.3}, {"branch": 1, "at": "q = (1/5, 0, 1/9)", "equivalent_wavevectors": 12, "frequency_cm-1": 24, "speed_km_per_s": 2.2, "lifetime_ps": 15, "percent_of_heat": 4.1}, {"branch": 1, "at": "q = (0, 0, 1/9)", "equivalent_wavevectors": 2, "frequency_cm-1": 17, "speed_km_per_s": 2.5, "lifetime_ps": 41, "percent_of_heat": 2.6}], "heat_capacity_weighted_anharmonic_linewidth_percent_of_frequency": 2.9, "cubic_forces_at_classical_thermal_displacements_percent_of_harmonic": 14, "four_phonon_percent_of_heat_carrying_phonons_scattering": 7, "tunnelling_percent_of_conductivity": 20}, "structure": {"cell": {"a": 9.564, "c": 5.632}, "sites": [["La", "6h", 0.405, 0.0898, 0.25], ["U", "2c", "1/3", "2/3", 0.25], ["O", "12i", 0.1531, 0.5193, 0.0095], ["Cl", "6h", 0.0578, 0.8075, 0.25]], "relaxed_in": "r²SCAN", "starting_structure": "a calculated one from the Materials Project"}, "ground_state": {"method": "r²SCAN", "program": "dft", "energy_above_hull_meV_per_atom": 0, "magnetic_order": "none"}, "notes_on_the_results": {"notes": ["The conductivity would be 7% higher without four-phonon scattering, and unchanged in the relaxation-time approximation.", "Our own correction for the longest sound waves, which phono3py's mesh samples poorly, gives 13% of the conductivity.", "The grains' walls are taken to scatter every phonon. The conductivity in grains includes 0.33 W/(m K) of tunnelling, which was calculated again with the walls' scattering added to the modes' widths. The values by axis within one grain include tunnelling.", "Tunnelling isn't calculated again for the mean values without four-phonon scattering and with one isotope of each element, but is held at 0.33 W/(m K).", "By the fitted force constants, the lowest optical mode at Γ is 73 cm⁻¹, moving the atoms mostly perpendicular to c, with 46% of its kinetic energy on La and 46% on U; and the lowest mode of the waves that double the cell, at M, is 36 cm⁻¹, moving the atoms mostly perpendicular to c, with 47% of its kinetic energy on La and 39% on U. Under 40 cm⁻¹ the fit can be off by tens of cm⁻¹, and can hide a weak instability. A mode can be low because its atoms are heavy, so these shares needn't show which atom is held most loosely.", "A separate calculation of its harmonic spectrum, by frozen waves, found no imaginary mode at its own wavevectors."]}, "run_times": {"this_property": ["Drawing of randomly displaced supercells: 2 s on 4 vCPUs (AMD EPYC).", "r²SCAN single point, 58 runs: from 12 s (78 atoms, 3 k-points) to 90 s (130 atoms, 9 k-points) on 16 vCPUs (AMD EPYC), summing to 35 min.", "r²SCAN DFPT permittivity and Born charges with their ground state (26 atoms, 45 k-points, 96-point k-mesh for the field's response in a reduced basis): 5.2 min on 16 vCPUs (AMD EPYC).", "phono3py and FourPhonon, phonon Boltzmann transport with three-phonon scattering and randomly sampled four-phonon processes, after a fit of force constants to given forces (26 atoms, 225 three-phonon q-points): 3.7 min on 16 vCPUs (AMD EPYC).", "Together these used 12 vCPU-hours."]}}